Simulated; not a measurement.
{"formula": "YCoB2", "space_group": "Pnma", "property": "magnetocrystalline anisotropy and orbital moments", "method": {"name": "r²SCAN with spin–orbit coupling, in the projected form, by second variation, without the spins' canting", "program": "dft", "known_error": "Our tests hardly cover such a crystal, and so don't give its error. r²SCAN has no unique form for spins that can tilt. On 60 random magnets with small cells, in the DFT code but with older PAW data and coarser k-meshes, the spin–orbit part in its multicollinear form, which we trust less, differed from the projected form's by a median of 21%, and had the other sign for 6."}, "notes": ["The anisotropy is for 0 K, and includes the dipolar energy. We haven't tested the orbital moments against measurements.", "The remaining notes are on the crystal's structure and ground state.", "r²SCAN puts the magnetic metals Cr, Fe and Co too low in energy beside many of their compounds, so one that has been made can seem unstable, most of all where that element is among its competing phases.", "r²SCAN can choose the wrong magnetic order, or give one to a crystal that really has none."], "caution": "Some of these results are doubtful; see the notes after them.", "structure": {"cell": {"a": 5.766, "b": 5.222, "c": 6.096}, "sites": [["Y", "4c", 0.0053, 0.25, 0.1571], ["Co", "4c", 0.1824, 0.25, 0.6805], ["B", "8d", 0.1251, 0.5884, 0.4576]], "relaxed_in": "r²SCAN", "starting_structure": "a calculated one from the Alexandria database"}, "values": {"anisotropy_constant_MJ_per_m3": 0.11, "anisotropy_energy_meV_per_magnetic_atom": 0.033, "easy_axis": "a", "hard_axis": "b", "direction_is_clear_of_the_known_error": false, "orbital_moments_μB": {"spins along a": {"Co": 0.031}, "spins along c": {"Co": 0.029}}}, "ground_state": {"method": "r²SCAN", "program": "dft", "energy_above_hull_meV_per_atom": 77, "magnetic_order": "antiferromagnetic"}, "notes_on_the_results": {"notes": ["In the calculated order, spins are parallel out to 3.00 Å, and opposed in all of the Co–Co pairs at 4.01 Å and in all at 4.09 Å. The real crystal's pattern can be another.", "These values may be far off, even in sign, since it is an insulator whose Co has 4 of one spin's d orbitals, and 1 of the other's, over 80% full.", "Spin–orbit coupling is added to the collinear state by second variation. In r²SCAN the spin moments within atomic spheres are Co ±0.76 μB. Without spin–orbit coupling, and on a rough k-mesh, the gap is about 0.2 eV.", "The easiest direction comes out as a. Spins along c cost 0.0326 meV per magnetic atom more, and along b, the hardest, 0.0462. The barrier between the first two is K = 0.114 MJ/m³, to within about 0.035 from the k-points and their smearing. K is less than semilocal functionals usually miss by in an insulator, so which direction is easier isn't settled.", "In meV per magnetic atom, the energy along c less that along a is made of +0.0290 from spin–orbit coupling in second variation and +0.0035 from the dipolar fields between the atoms (without a sample's shape). Half the change in each element's spin–orbit energy is Y −0.0062, Co +0.0345, B +0.0002. That splits what two elements cause together equally between them, and would add up to the first part if second order were exact.", "Orbital moments are means over a site's atoms, projected on orthogonalised (Löwdin) atomic orbitals, in second variation, and positive where parallel to the atom's spin.", "The dipolar part is summed over the spin density of the run without spin–orbit coupling. It leaves out each atom's field on itself, taking an atom to be all the points that lie nearest to it. With touching spheres as the atoms, it would be +0.0041 meV per magnetic atom, in place of +0.0035.", "In its projected form, r²SCAN sees the spin density only along the direction that is being tested, so a tilt of the spins away from that direction has no exchange field. Symmetry lets the spins cant when they lie along some of these directions. The projected form leaves out the energy of that canting, which can exceed the whole anisotropy, and reverse its sign. Second variation in the multicollinear form, which includes canting but can also give an ion a false anisotropy, above all one of spin ½, would make the whole energy along c less that along a +0.0327 meV per magnetic atom, in place of +0.0326.", "The finest k-mesh has 1,000 points, with a smearing of 0.05 eV. The directions are compared by their free energies at that smearing. The PAW data and the cutoff, of 561 eV, are the defaults of the DFT code.", "The remaining notes are on the crystal's structure and ground state.", "Calculated moments can open a gap as narrow as this crystal's in one that is really a metal, as r²SCAN's do in TaSe₂, though a real gap may also be wider."]}, "run_times": {"this_property": ["r²SCAN single point (16 atoms, 5×5×5 k-mesh, spin-polarised): 82 s on 4 vCPUs (Intel Xeon).", "NumPy and SciPy, dipolar sum over the spin density: 20 s on 4 vCPUs (Intel Xeon).", "r²SCAN single point with force-theorem magnetic anisotropy, continued from the converged state, 2 runs (16 atoms, 5×5×5 k-mesh, 10×10×10 k-mesh for the non-self-consistent bands, spin-polarised): 13 to 14 min each on 4 vCPUs (Intel Xeon).", "Together these used 1.9 vCPU-hours."]}}